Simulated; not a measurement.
{"material": "amorphous SiO₂/largely crystalline HfO₂ with an oxide layer of 75% Sc and 25% Nb", "family": "dipole layers between amorphous silica and largely crystalline hafnia", "design": {"dopant": "Sc", "codopant": "Nb", "share": 25}, "added_cations_1e14_per_cm2": {"Nb": 1.81, "Sc": 5.44}, "method": "Learned potentials made this structure. NEP89 quenched the two films, and PET-MAD relaxed them, and then, with every mass set to 25 u, melted the middle of the stack at 5000 K, held it at 3200 K for 4.5 ps, cooled it to 1400 K in 9 ps and then to 100 K, and relaxed it. r²SCAN at 500 eV (PAW, Γ point, dipole correction) then relaxed it for up to 12 steps, towards 0.12 eV/Å. Atoms tagged 0 stayed where the potentials put them, and those tagged 2 moved as one body. The undoped stacks' and crystalline oxides' values were calculated beforehand in the DFT code, with the same PAW files. A threshold shift is the vacuum step of a blank, which is the same stack with a layer of HfO₂, less this stack's.", "check_against_measurements": "This method missed its check: for six elements, differences between mean shifts were 0.32 V off, where 0.25 was allowed and predicting no change gives 0.44. That supports a large change's direction, and not its size. The other quantities are unchecked. No measured shift was compared for Nb. Measured with Sc alone, in other stacks: −0.05 V for a whole film of its oxide, with fixed charge taken out (Adachi et al., ECS Transactions 11(4), 157, 2007).", "limits": "There is no silicon channel, gate metal or fixed charge, and the layer was put at the interface by hand. The potentials have no explicit long-range electrostatics. PET-MAD's energies favour large dipoles more than r²SCAN's do, so it probably exaggerates differences between layers. The slab's free faces can set its gap. The melt's height is fixed by an assumed volume for each oxide, which the added thickness mostly repeats.", "note": "This is one small glass. Its step scatters from glass to glass by 0.6 to 1.2 V, depending on the layer, so only the mean of many is a prediction. A state's shares are as the DFT code divides it among the atoms, and another division would give other shares.", "zero_of_the_shifts": "The blank only adds HfO₂ to HfO₂, which should shift nothing, yet its vacuum step lies 0.26 ± 0.05 V from that of the stack with no layer, for an unknown cause. So the zero of these shifts is unsure by about that much, and those from the blank were mostly more negative than the measured ones. This layer's mean shift is negative from the blank and positive from the stack with no layer, so the calculation doesn't show which way it moves a threshold.", "threshold_shift_of_all_cells_V": {"mean": -0.209, "standard_error": 0.058, "cells": 128, "mean_from_the_stack_with_no_layer": 0.055}, "r2SCAN": {"vacuum_step_hafnia_less_silica_eV": -1.853, "slab_gap_eV": 3.164, "highest_filled_state_shares": {"Si": 0.02, "O": 0.95, "Hf": 0.01, "Sc": 0.02, "Nb": 0.0}, "lowest_empty_state_shares": {"Si": 0.0, "O": 0.32, "Hf": 0.07, "Sc": 0.02, "Nb": 0.59}, "threshold_shift_V": 0.612, "largest_force_left_eV_per_angstrom": 0.779, "dopants": {"Nb": {"effective_coordination_number": 5.72, "oxygen_bond_angstrom": 1.993, "share_of_its_oxygens_on_Si": 0.23, "share_of_its_oxygens_on_Hf": 0.69}, "Sc": {"effective_coordination_number": 4.66, "oxygen_bond_angstrom": 2.044, "share_of_its_oxygens_on_Si": 0.41, "share_of_its_oxygens_on_Hf": 0.55}}, "Si_O_Si_bridges": 42, "oxygens_on_one_Si": 12, "O_O_bonds": 0}, "structure_from_the_learned_potentials": {"cell_angstrom": [10.5, 10.5, 29.0], "elements": "Si Si O O O O Si Si O Si Si Si O O Si O O O O O Si Si Si O Si Si O O Si Si O Si O O O O O Si Si O O O O O O O O O O O Si O Si O O O Si O O O Si O O O O O O O O Si Si O O O O O Hf Hf Hf O O O Hf O O O O O Hf O Hf O Hf O O O O Hf O O Hf O Hf Hf Hf O O Hf Hf O Hf O O O O O Hf O O O O O Hf Hf Hf O Hf O Hf O O O O O O Hf O O O O O Hf O Hf Sc O O O O Sc O Sc Sc O Sc O O Nb O O O Nb O O Sc O", "tags": "1110111010001000001010101001111100010000111001100100101001011110011001011121111112121222212121211222122211121122221211122121211222111122222211211111111111111111111111", "positions_angstrom": [[2.131, 0.024, 12.251], [7.976, 1.225, 9.176], [1.614, 5.571, 9.336], [2.651, 1.291, 7.179], [4.233, 8.027, 14.338], [6.353, 6.43, 14.864], [4.174, 1.397, 13.983], [8.625, 1.405, 6.07], [7.296, 8.594, 12.857], [2.862, 2.906, 7.11], [1.826, 6.92, 8.463], [10.411, 3.842, 6.02], [5.254, 6.556, 12.375], [6.499, 3.457, 7.343], [7.624, 4.631, 7.387], [4.256, 3.054, 6.188], [7.015, 5.874, 6.563], [8.949, 10.359, 5.647], [5.787, 1.136, 14.096], [7.37, 8.236, 5.522], [9.637, 0.546, 11.727], [3.783, 0.12, 7.217], [2.604, 4.426, 9.862], [3.461, 9.398, 6.186], [8.248, 8.313, 11.6], [7.291, 8.768, 8.728], [8.755, 1.414, 7.713], [8.283, 5.472, 16.287], [9.194, 5.465, 12.228], [7.286, 4.149, 10.22], [0.765, 0.754, 11.766], [4.911, 6.25, 10.859], [2.096, 7.242, 5.317], [6.136, 8.044, 7.838], [7.091, 1.838, 5.584], [8.83, 5.645, 13.814], [9.135, 4.276, 6.933], [0.604, 6.722, 5.804], [6.324, 7.329, 6.374], [3.176, 3.6, 8.568], [1.18, 3.249, 13.764], [9.387, 9.445, 11.592], [7.138, 2.547, 9.793], [7.843, 4.937, 8.951], [9.776, 2.42, 5.438], [7.417, 8.151, 10.193], [1.868, 8.225, 9.396], [1.421, 3.504, 6.603], [3.222, 7.095, 7.639], [8.295, 4.311, 11.501], [3.409, 7.758, 6.161], [8.639, 8.682, 7.769], [7.557, 5.362, 14.778], [4.869, 7.239, 5.652], [4.444, 7.689, 10.134], [10.0, 7.893, 5.539], [8.78, 8.806, 6.12], [2.977, 9.727, 11.127], [7.026, 10.352, 8.976], [6.002, 5.099, 10.446], [1.54, 4.235, 12.487], [3.515, 5.371, 15.834], [1.944, 3.536, 11.068], [5.224, 0.85, 6.992], [3.758, 9.966, 8.678], [2.69, 5.073, 13.321], [3.646, 5.289, 10.688], [0.204, 5.249, 5.183], [0.657, 6.54, 7.421], [3.329, 8.874, 9.822], [5.748, 2.313, 6.471], [9.151, 1.085, 10.265], [1.017, 5.18, 16.06], [6.136, 2.293, 20.046], [7.844, 2.353, 23.811], [6.253, 9.537, 16.11], [7.276, 5.651, 18.234], [4.546, 4.235, 19.613], [5.126, 7.702, 19.7], [9.494, 2.25, 15.654], [1.237, 9.758, 16.31], [2.594, 5.858, 23.805], [10.271, 7.518, 19.708], [10.286, 2.356, 23.754], [0.884, 2.435, 20.173], [7.846, 5.852, 23.806], [2.587, 9.357, 23.809], [10.24, 7.609, 21.797], [8.99, 7.605, 23.384], [1.777, 2.528, 16.327], [6.404, 9.353, 22.284], [3.637, 2.366, 19.883], [8.991, 0.602, 23.386], [8.934, 9.006, 19.239], [7.517, 4.1, 21.995], [3.692, 9.174, 19.538], [6.105, 0.493, 18.274], [3.738, 0.604, 23.384], [4.99, 0.603, 21.799], [7.519, 0.601, 21.998], [10.152, 0.458, 16.473], [4.99, 7.602, 21.797], [3.738, 7.606, 23.381], [3.74, 4.105, 23.386], [2.513, 6.149, 17.476], [6.16, 9.406, 20.201], [5.974, 4.074, 18.206], [1.154, 5.858, 22.278], [2.093, 2.362, 18.467], [6.144, 5.826, 20.109], [6.404, 5.852, 22.283], [7.518, 7.604, 21.996], [4.99, 4.104, 21.801], [10.241, 0.604, 21.798], [0.93, 9.311, 20.085], [10.287, 5.857, 23.751], [9.884, 4.052, 16.445], [3.141, 8.037, 16.996], [8.487, 3.842, 18.067], [2.268, 7.609, 21.99], [2.269, 0.608, 21.993], [1.016, 7.475, 18.157], [6.403, 2.35, 22.284], [7.55, 9.443, 17.78], [1.151, 9.358, 22.279], [8.731, 2.329, 19.958], [4.675, 0.53, 19.713], [10.282, 9.358, 23.754], [1.155, 2.357, 22.281], [2.593, 2.357, 23.81], [0.433, 3.727, 18.094], [3.371, 0.671, 18.01], [0.768, 5.73, 20.213], [6.859, 2.079, 16.554], [5.029, 9.353, 23.752], [8.991, 4.102, 23.382], [5.035, 2.353, 23.758], [5.036, 5.857, 23.757], [7.839, 9.354, 23.817], [2.269, 4.106, 21.995], [3.027, 4.156, 18.216], [9.933, 4.046, 19.77], [10.241, 4.103, 21.796], [2.059, 9.375, 18.208], [5.321, 0.738, 16.361], [8.907, 9.47, 16.329], [1.773, 9.552, 13.47], [8.829, 1.225, 12.966], [0.698, 0.676, 18.24], [2.726, 9.107, 15.075], [7.099, 3.879, 14.412], [4.36, 6.1, 14.017], [7.647, 2.015, 14.37], [0.25, 5.117, 12.162], [9.869, 0.532, 19.772], [8.88, 5.968, 19.35], [8.631, 0.808, 18.039], [2.386, 3.854, 15.159], [3.695, 0.364, 15.172], [9.025, 6.9, 11.582], [3.266, 1.17, 12.689], [7.304, 2.286, 18.47], [3.792, 6.245, 19.139], [6.567, 7.564, 18.132], [6.178, 8.428, 14.392], [3.966, 2.897, 14.598]]}, "structure_after_r2SCAN": {"cell_angstrom": [10.5, 10.5, 29.0], "elements": "Si Si O O O O Si Si O Si Si Si O O Si O O O O O Si Si Si O Si Si O O Si Si O Si O O O O O Si Si O O O O O O O O O O O Si O Si O O O Si O O O Si O O O O O O O O Si Si O O O O O Hf Hf Hf O O O Hf O O O O O Hf O Hf O Hf O O O O Hf O O Hf O Hf Hf Hf O O Hf Hf O Hf O O O O O Hf O O O O O Hf Hf Hf O Hf O Hf O O O O O O Hf O O O O O Hf O Hf Sc O O O O Sc O Sc Sc O Sc O O Nb O O O Nb O O Sc O", "tags": "1110111010001000001010101001111100010000111001100100101001011110011001011121111112121222212121211222122211121122221211122121211222111122222211211111111111111111111111", "positions_angstrom": [[2.138, -0.198, 12.21], [7.986, 1.197, 9.155], [1.669, 5.597, 9.377], [2.651, 1.291, 7.179], [4.02, 7.308, 14.466], [6.154, 5.541, 14.848], [4.176, 1.046, 13.948], [8.625, 1.405, 6.07], [7.351, 8.28, 12.81], [2.862, 2.906, 7.11], [1.826, 6.92, 8.463], [10.411, 3.842, 6.02], [5.196, 6.333, 12.465], [6.499, 3.457, 7.343], [7.624, 4.631, 7.387], [4.256, 3.054, 6.188], [7.015, 5.874, 6.563], [8.949, 10.359, 5.647], [5.779, 0.749, 13.974], [7.37, 8.236, 5.522], [9.68, 0.29, 11.585], [3.783, 0.12, 7.217], [2.542, 4.352, 9.887], [3.461, 9.398, 6.186], [8.281, 8.092, 11.517], [7.291, 8.768, 8.728], [8.755, 1.414, 7.713], [8.235, 5.011, 16.448], [9.029, 5.299, 12.261], [7.202, 4.108, 10.164], [0.794, 0.507, 11.663], [4.81, 6.114, 10.912], [2.096, 7.242, 5.317], [6.136, 8.044, 7.838], [7.091, 1.838, 5.584], [8.511, 5.68, 13.773], [9.135, 4.276, 6.933], [0.604, 6.722, 5.804], [6.324, 7.329, 6.374], [3.176, 3.6, 8.568], [1.035, 2.658, 13.607], [9.432, 9.202, 11.435], [7.137, 2.503, 9.749], [7.843, 4.937, 8.951], [9.776, 2.42, 5.438], [7.379, 8.068, 10.156], [1.844, 8.25, 9.352], [1.421, 3.504, 6.603], [3.222, 7.095, 7.639], [8.063, 4.205, 11.549], [3.409, 7.758, 6.161], [8.639, 8.682, 7.769], [7.63, 4.908, 14.92], [4.869, 7.239, 5.652], [4.368, 7.523, 10.141], [10.0, 7.893, 5.539], [8.78, 8.806, 6.12], [3.049, 9.563, 11.122], [7.026, 10.352, 8.976], [5.892, 5.037, 10.333], [1.328, 3.817, 12.459], [3.216, 4.694, 15.836], [1.738, 3.386, 10.941], [5.224, 0.85, 6.992], [3.758, 9.966, 8.678], [2.472, 4.578, 13.329], [3.568, 5.083, 10.877], [0.204, 5.249, 5.183], [0.657, 6.54, 7.421], [3.346, 8.798, 9.771], [5.748, 2.313, 6.471], [9.177, 0.978, 10.209], [0.716, 4.234, 16.049], [5.985, 1.197, 19.977], [7.602, 1.376, 23.72], [6.238, 8.654, 15.803], [7.039, 4.735, 18.261], [4.266, 3.344, 19.544], [4.827, 6.798, 19.599], [9.424, 1.225, 15.626], [1.134, 8.852, 16.236], [2.352, 4.881, 23.714], [10.007, 6.548, 19.622], [10.044, 1.379, 23.663], [0.717, 1.522, 20.094], [7.604, 4.875, 23.715], [2.345, 8.38, 23.718], [9.997, 6.632, 21.706], [8.748, 6.628, 23.293], [1.812, 1.666, 16.182], [6.161, 8.376, 22.193], [3.463, 1.457, 19.757], [8.749, -0.375, 23.295], [8.669, 8.014, 19.169], [7.275, 3.123, 21.903], [3.417, 8.284, 19.641], [5.85, -0.452, 18.062], [3.496, -0.373, 23.293], [4.748, -0.374, 21.708], [7.277, -0.376, 21.907], [9.96, -0.581, 16.429], [4.748, 6.625, 21.706], [3.496, 6.629, 23.29], [3.498, 3.128, 23.295], [2.259, 5.304, 17.52], [5.929, 8.462, 20.085], [5.748, 3.112, 18.215], [0.912, 4.881, 22.187], [1.887, 1.428, 18.357], [5.876, 4.92, 20.044], [6.162, 4.875, 22.192], [7.276, 6.627, 21.905], [4.748, 3.126, 21.71], [9.999, -0.373, 21.707], [0.649, 8.343, 20.032], [10.044, 4.88, 23.66], [9.534, 3.133, 16.33], [3.058, 7.152, 17.201], [8.224, 2.97, 17.953], [2.026, 6.632, 21.899], [2.027, -0.37, 21.902], [0.72, 6.582, 18.048], [6.161, 1.373, 22.193], [7.311, 8.425, 17.636], [0.909, 8.381, 22.188], [8.555, 1.374, 19.798], [4.469, -0.394, 19.599], [10.04, 8.381, 23.662], [0.912, 1.38, 22.19], [2.35, 1.38, 23.719], [0.142, 2.599, 17.93], [3.061, -0.307, 18.016], [0.576, 4.753, 20.073], [6.828, 1.249, 16.444], [4.786, 8.376, 23.66], [8.749, 3.125, 23.29], [4.792, 1.376, 23.667], [4.794, 4.88, 23.666], [7.597, 8.376, 23.726], [2.026, 3.129, 21.903], [2.747, 3.272, 18.161], [9.774, 3.084, 19.649], [9.998, 3.126, 21.705], [1.871, 8.449, 18.22], [5.42, -0.114, 16.085], [8.806, 8.368, 16.341], [1.784, 9.27, 13.385], [8.849, 0.862, 12.843], [0.439, -0.294, 18.18], [2.646, 8.616, 14.968], [7.915, 3.301, 14.712], [4.116, 5.408, 14.095], [7.72, 1.358, 14.311], [0.013, 4.72, 12.356], [9.601, -0.536, 19.685], [8.621, 4.985, 19.414], [8.366, -0.222, 17.959], [2.145, 3.125, 15.119], [3.707, -0.13, 15.029], [9.063, 6.676, 11.445], [3.227, 0.951, 12.671], [7.132, 1.316, 18.411], [3.476, 5.305, 19.216], [6.262, 6.626, 18.041], [6.043, 7.548, 14.017], [3.96, 2.528, 14.58]]}, "run_times": ["melt and quench of 2 cells with the learned potential PET-MAD, 64 runs (166 atoms): 2,977 to 4,756 s each on 4 vCPUs (AMD EPYC, Intel Xeon).", "r²SCAN relaxation, 128 runs (166 atoms): 106 to 1,069 s each on 16 vCPUs (AMD EPYC, Intel Xeon).", "HSE06 single point, 4 runs (166 atoms): 467 to 502 s each on 16 vCPUs (AMD EPYC)."]}